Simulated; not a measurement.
{"formula": "Ti2TcGa", "space_group": "P4/mmm", "property": "plasma frequency and Fermi velocity", "method": {"name": "r²SCAN", "program": "The DFT code and BoltzTraP2 26.3.1", "known_error": "In our tests on 28 metals, its plasma frequencies missed the measured ones by 13% in the median and were mostly too high, most of all in the magnets Fe and FeSn, at 1.7 and 2.6 times the measured."}, "notes": ["BoltzTraP2 interpolated the bands from 312 irreducible k-points. The sums over the Fermi surface are at 300 K, without spin–orbit coupling. The plasma frequency is Drude's, unscreened. All electrons are taken to have one mean free path λ, which isn't calculated. Correlations that make electrons heavier are left out."], "values": {"plasma_frequency_eV": 2.91, "rms_fermi_velocity_1e5_m_per_s": 3.87, "resistivity_times_mean_free_path_1e-16_ohm_m2": 24.1, "lowest_plasma_frequency_eV": 2.76, "highest_plasma_frequency_eV": 3.2, "resistivity_times_mean_free_path_along_best_axis_1e-16_ohm_m2": 19.9, "resistivity_times_mean_free_path_along_worst_axis_1e-16_ohm_m2": 27.0}, "structure": {"cell": {"a": 3.179, "c": 6.004}, "sites": [["Ti", "2g", 0, 0, 0.2394], ["Tc", "1c", 0.5, 0.5, 0], ["Ga", "1d", 0.5, 0.5, 0.5]], "relaxed_in": "r²SCAN", "starting_structure": "a calculated one from the Open Quantum Materials Database"}, "ground_state": {"method": "r²SCAN", "program": "dft", "energy_above_hull_meV_per_atom": 9, "magnetic_order": "none"}, "notes_on_the_results": {"notes": ["The plasma frequency is 2.76 eV in the ab plane and 3.20 along c, with a root mean square of 2.91. On their own k-mesh, these sums have 0.33 states per eV and atom at the Fermi level.", "The resistivity times λ is 27.0 × 10⁻¹⁶ Ω m² in the ab plane and 19.9 along c, with a harmonic mean of 24.1.", "The remaining notes are on the crystal's structure and ground state.", "The crystal lies 9 meV per atom above another structure of this formula, one from our own calculations in space group Cmcm."]}, "run_times": {"this_property": ["r²SCAN single point with band energies, 3 runs (4 atoms, 720 k-points): from 7 s (bands at 320 k-points) to 14 s (bands at 126 k-points) on 4 vCPUs (Intel Xeon), summing to 32 s.", "BoltzTraP2, band interpolation and Boltzmann transport, 2 runs (4 atoms, 4 bands): 5 s (126 irreducible k-points) and 7 s (312 irreducible k-points) on 4 vCPUs (AMD EPYC).", "Together these used 2.9 vCPU-minutes."]}}